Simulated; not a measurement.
{"formula": "Sr3ZnGa3", "space_group": "C2/m", "property": "electric field gradients and quadrupole couplings", "method": {"name": "r²SCAN", "program": "dft", "known_error": "In our tests on 74 crystals, 83 quadrupole couplings of various elements lay typically 10% from the measured ones, and within 25% four times in five, though small ones can be far off."}, "notes": ["The gradients are for atoms at rest. Vzz is the tensor's principal value of largest size. A coupling is the size of eQVzz/h, for the isotope's tabulated quadrupole moment Q (Stone, IAEA, INDC(NDS)-0833, 2021). A site's number counts its element's sites in the structure's order."], "caution": "Some of these results are doubtful; see the notes after them.", "structure": {"cell": {"a": 11.262, "b": 4.737, "c": 15.508, "beta": 110.27}, "sites": [["Sr", "4i", 0.0281, 0, 0.2679], ["Sr", "4i", 0.1822, 0, 0.5772], ["Sr", "4i", 0.3339, 0, 0.8881], ["Zn", "4i", 0.3628, 0, 0.107], ["Ga", "4i", 0.0846, 0, 0.9583], ["Ga", "4i", 0.3272, 0, 0.269], ["Ga", "4i", 0.482, 0, 0.5786]], "relaxed_in": "r²SCAN", "starting_structure": "a calculated one from the Alexandria database"}, "values": {"sites": {"Sr1": {"Vzz_1e21_V_per_m2": -0.97, "asymmetry": 0.71, "isotope": "87Sr", "quadrupole_coupling_size_MHz": 7.12, "highest_NQR_line_MHz": 1.14}, "Sr2": {"Vzz_1e21_V_per_m2": 1.73, "asymmetry": 0.29, "isotope": "87Sr", "quadrupole_coupling_size_MHz": 12.8, "highest_NQR_line_MHz": 2.11}, "Sr3": {"Vzz_1e21_V_per_m2": 3.32, "asymmetry": 0.15, "isotope": "87Sr", "quadrupole_coupling_size_MHz": 24.4, "highest_NQR_line_MHz": 4.07}, "Zn": {"Vzz_1e21_V_per_m2": 4.92, "asymmetry": 0.07, "isotope": "67Zn", "quadrupole_coupling_size_MHz": 14.5, "highest_NQR_line_MHz": 4.35}, "Ga1": {"Vzz_1e21_V_per_m2": 4.45, "asymmetry": 0.06, "Vzz_axis": "at 73° to its shortest bond (to Ga)", "isotope": "69Ga", "quadrupole_coupling_size_MHz": 18.4, "highest_NQR_line_MHz": 9.2}, "Ga2": {"Vzz_1e21_V_per_m2": -2.45, "asymmetry": 0.14, "Vzz_axis": "at 30° to its shortest bond (to Ga)", "isotope": "69Ga", "quadrupole_coupling_size_MHz": 10.1, "highest_NQR_line_MHz": 5.09}, "Ga3": {"Vzz_1e21_V_per_m2": 4.02, "asymmetry": 0.8, "Vzz_axis": "at 73° to its shortest bond (to Ga)", "isotope": "69Ga", "quadrupole_coupling_size_MHz": 16.6, "highest_NQR_line_MHz": 9.14}}}, "ground_state": {"method": "r²SCAN", "program": "dft", "energy_above_hull_meV_per_atom": 33, "magnetic_order": "none"}, "notes_on_the_results": {"notes": ["By Löwdin's projections, Ga1's p orbital along the axis of Vzz holds 0.82 electrons, and the two across it 0.88 each on average; Ga2's p orbital along the axis of Vzz holds 0.86 electrons, and the two across it 0.85 each on average; Ga3's p orbital along the axis of Vzz holds 0.76 electrons, and the two across it 0.80 each on average. These counts move charge from anions to cations, so they compare only between sites with like neighbours, and to about 0.03 electron. In our tests an imbalance of under 0.2 electron followed the gradient poorly.", "At Sr1, Sr2, Sr3 and Zn, a coarser mesh of k-points may change the gradient by up to a quarter, or by 0.04 × 10²¹ V/m² where it is small."]}, "run_times": {"this_property": ["r²SCAN single point with electric field gradients, 2 runs (14 atoms): 24 s (288 k-points) and 44 s (540 k-points) on 16 vCPUs (AMD EPYC).", "r²SCAN single point (14 atoms, 288 k-points): 27 s on 16 vCPUs (AMD EPYC).", "Together these used 25 vCPU-minutes."]}}